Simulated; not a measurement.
{"formula": "InSb", "space_group": "P6_3mc", "property": "doping limits", "method": {"name": "r²SCAN+rVV10 supercells of the charged native defects, at one k-point, corrected for their size, and set against HSE06's band edges", "program": "VASP 6.6.1, with our DFT code for the band edges and the permittivity, and pydefect 0.10.1 for the correction", "known_error": "Where two crystals' limits differed by 0.75 eV or more, the one with the lower value had reached the higher measured carrier density in 26 of 26 p-type pairs, mostly against three oxides, and 36 of 47 n-type ones, and in wide gaps the limits can be too hopeful by 0.7 eV or more."}, "notes": ["A limit is the Fermi level at which the first of these native defects costs nothing, and says nothing of whether a dopant dissolves or is shallow.", "The remaining notes are on the crystal's structure and ground state.", "A real form can lie above another if it is made at high pressure or temperature. DFT can also misrank two forms, as r²SCAN puts rutile above anatase, and hcp Co above bcc.", "With spin–orbit coupling a gap in r²SCAN+rVV10 is usually too narrow, so it needn't be nearer the real one than the gap without."], "caution": "The crystal's structure or ground state is in some doubt; see the notes after the results.", "structure": {"cell": {"a": 4.597, "c": 7.575}, "sites": [["In", "2b", "1/3", "2/3", 0], ["Sb", "2b", "1/3", "2/3", 0.3737]], "relaxed_in": "r²SCAN+rVV10", "starting_structure": "a calculated one from the Materials Project"}, "values": {"host_band_gap_eV": 0.37, "p_type_limit_above_valence_band_eV": -0.77, "n_type_limit_below_conduction_band_eV": -0.72, "growth_for_these_limits": "the best for each doping"}, "ground_state": {"method": "r²SCAN+rVV10", "program": "our DFT code", "energy_above_hull_meV_per_atom": 9, "magnetic_order": "none"}, "notes_on_the_results": {"notes": ["The limits are from vacancies of In and Sb; interstitial In and Sb; the antisites Sb on In and In on Sb. Net charges are in brackets, with any spin. With its electrons paired, each is taken at its usual charges, or, if it has none, at growing charges of both signs, up to one that is too great for it, and beyond 4 only as far as its ions' full charges lead. Unpaired electrons are tried where one of those states has a level for them. A listed state needn't be the defect's stable one anywhere in the gap, and at a high charge may include carriers that the host traps beside it. The supercell has 48 atoms, and its images lie 11.9 Å apart. There, at one mean-value k-point, away from Γ, VASP relaxed 44 defect structures with PBEsol, and then, with r²SCAN+rVV10, each defect's best at each charge that it held. A relaxation stops, often at its first step in the second functional, once it is predicted to gain under 4 meV more in the first or 8 meV in the second, and that gain is counted. One that runs out of steps may have up to 50 meV left. The size correction (after Kumagai and Oba) uses a static permittivity of 14.0 to 15.3 by axis, from our DFT code's perturbation theory with r²SCAN. That functional gives this crystal a direct gap of only 0.14 eV, so the permittivity is a rough one, from a coarse k-mesh that avoids the points of high symmetry.", "Aligned by the mean electrostatic potential, HSE06's valence-band top lies 0.12 eV below r²SCAN+rVV10's, and its conduction-band bottom 0.11 eV above r²SCAN+rVV10's, whose gap is 0.13 eV with the supercell's settings. Spin–orbit coupling is left out, and may narrow that gap by up to a few tenths of an eV. The chemical potentials are bounded by the crystal's competing phases, calculated in our DFT code with r²SCAN+rVV10 at 0 K. Any lower form of its own formula is ignored.", "p-type limit: −0.77 eV, counted from the valence-band top into the gap, and so inside the band. Only with the Fermi level there would interstitial In (+) and Sb on In (2+) cost nothing. This is in the growth that favours p-type doping most, with chemical potentials, counted from the elements at 0 K, of −0.08 eV for In and −0.30 eV for Sb.", "In that growth, with the Fermi level at the valence-band top, the formation energies, in the order in which the donors would pin it, are 0.77 eV for interstitial In (+), 1.55 eV for Sb on In (2+), 2.47 eV for interstitial In (3+), 2.58 eV for interstitial Sb (3+), 2.80 eV for the Sb vacancy (3+), 2.67 eV for interstitial Sb (2+, spin 1/2), 2.78 eV for the Sb vacancy (2+, spin 1/2), 1.62 eV for Sb on In (+, spin 1/2), 2.06 eV for the Sb vacancy (+) and 2.37 eV for interstitial Sb (+). Where a defect costs more at a greater charge, by these energies it never takes that charge with the Fermi level in the gap. Interstitial In (+) has 6 Sb at 3.10 to 3.45 Å and 6 In at 3.16 to 3.69 Å.", "n-type limit: −0.72 eV, counted from the conduction-band bottom into the gap, and so inside the band. Only with the Fermi level there would the In vacancy (3−) and In on Sb (2−) cost nothing. This is in the growth that favours n-type doping most, with chemical potentials, counted from the elements at 0 K, of −0.13 eV for In and −0.25 eV for Sb.", "In that growth, with the Fermi level at the conduction-band bottom, the formation energies, in the order in which the acceptors would pin it, are 2.15 eV for the In vacancy (3−), 1.43 eV for In on Sb (2−), 3.70 eV for the Sb vacancy (4−, spin 1/2), 2.87 eV for the Sb vacancy (3−), 2.15 eV for the In vacancy (2−, spin 1/2), 2.48 eV for the Sb vacancy (2−, spin 1/2), 1.45 eV for In on Sb (−, spin 1/2), 2.12 eV for the Sb vacancy (−) and 2.87 eV for interstitial Sb (−). Where a defect costs more at a greater charge, by these energies it never takes that charge with the Fermi level in the gap. For interstitial Sb (3−) there is only a rough estimate from PBEsol, by which it would pin the Fermi level later. Around the In vacancy (3−), its 4 nearest Sb (at first 2.82 Å away) move about 0.4 Å inwards.", "Interstitial In (2+) is left out, since it doesn't hold that charge here, and takes electrons from the valence band or from distant atoms. Whether a defect holds a charge was tested only in PBEsol or r²SCAN, so a state that is left out might be held with the Fermi level between r²SCAN's band edge and HSE06's. The p-type limit lies beyond r²SCAN's own band edge, so such a state could pin the Fermi level sooner. A hole or an electron in a wide orbital that is made of a band's own states is taken to move with that band's edge from r²SCAN to HSE06. The formation energies above include that change, which is 0.12 eV for the Sb vacancy (2+, spin 1/2), 0.12 eV for the In vacancy (2−, spin 1/2) and 0.12 eV for In on Sb (−, spin 1/2). Far inside a band, a charge state that wasn't calculated can form first. So may one that the defect doesn't hold at the band's edge. Such a limit can therefore be too hopeful, by up to about 1 eV.", "The remaining notes are on the crystal's structure and ground state.", "The crystal lies 9 meV per atom above another structure of this formula, a measured one (COD 9008853) in space group F-43m.", "In r²SCAN+rVV10, a gap as narrow as this crystal's is often half the real one, or less."]}, "run_times": {"this_property": ["Our DFT code, r²SCAN single point, 2 runs (4 atoms): 12 s (75 k-points) and 14 s (320 k-points) on 4 vCPUs (Intel Xeon).", "Our DFT code, r²SCAN single point with band energies, 3 runs (4 atoms, 196 k-points): from 5 s (bands at 4 k-points) to 25 s (bands at 90 k-points) on 4 vCPUs, summing to 43 s.", "Our DFT code, HSE06 single point (4 atoms, 144 k-points): 15 s on 16 vCPUs (AMD EPYC).", "Our DFT code, HSE06 single point with band energies, 2 runs (4 atoms, 144 k-points, bands at 3 k-points): 29 to 39 s each on 16 vCPUs.", "Our DFT code, r²SCAN DFPT permittivity and Born charges with their ground state (4 atoms, 75 k-points): 98 s on 4 vCPUs (AMD EPYC).", "Our DFT code, r²SCAN DFPT Γ-point phonons with their ground state (4 atoms, 75 k-points): 3.7 min on 4 vCPUs (AMD EPYC).", "pydefect, finite-size charge corrections, 64 runs: 2 to 3 s each on 4 vCPUs, summing to 2.3 min.", "Its runs, timed or not, include those on the perfect crystal, and any on an element, but not those behind its hull of competing phases."]}}